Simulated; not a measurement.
{"series": "A molecule breaks one of a surface atom's bonds (the etchant: Cl₂; the proton's relay: none; the atom's end groups: Cl₃; the atom's bonds to the solid: 1; the earlier steps: 2 × HCl; the kind of bond: one to the solid)", "what_changes": "the surface and its site", "about": "These values are gathered from the members' own records, and the series may have further members that aren't given here. A pair of members is compared in the methods that have both. The methods disagree on it if two put it in opposite orders, each by more than any stated margin, and it's otherwise too close to tell if one is within that margin. Signs are counted likewise. A percentage is null where the mean size is within the margin. Agreement between methods doesn't show that they're right.", "quantities": [{"quantity": "the reaction energy, in eV", "methods_and_checks": ["Plane-wave PAW DFT on slabs in the DFT code, with no zero-point terms. A learned potential proposed the structures, r²SCAN+rVV10 converged them, and any other method is a single point on those. Where 17 saddles from the same search were set against experiments, mostly for small molecules on silicon and metals, r²SCAN+rVV10's energy from the gas was off by 0.38 eV on average (70% of their mean size), and too low in 16. Against seven measured activation energies of eliminations from silanes, halodisilanes and germanes in the gas, r²SCAN+rVV10 with zero-point terms was off by 0.18 eV on average (8%), and missed our mark on the changes between like reactions (0.28 eV off, or about 100% of their mean size). On those molecules ωB97M-V (7%) and CCSD(T) (5%) met our marks. The highest step of one atom's removal didn't predict the measured activation energies of eight whole etches of Si and SiO₂, and missed our mark. Three of those, all by halogens or their atoms, had a stage for which no path to a stable product was found, and the other five were off by 0.8 eV on average (about 80%). RPBE has no dispersion term, so can put a state that dispersion binds, as it does a large adsorbed molecule, far too high. The methods' agreement is therefore also counted without it."], "members": [{"member": "Si(100)-(2×1), with one H on each dimer atom; site 1; (*Si)SiCl₃; bond to *Si (a back bond)", "note": "Its own record lists a doubt. A search for the etchant's first reaction there has a record of its own. Earlier steps left its group in a pit, and the value includes the relief of any strain there. It's to the lowest product found.", "r²SCAN+rVV10": -3.4, "HSE06-D3(BJ)": -3.06, "rev-vdW-DF2": -3.08, "RPBE": -3.76, "ωB97M-V": -3.26}, {"member": "Si(111), with one H on each top Si atom; site 1; (*Si)SiCl₃; bond to *Si (a back bond)", "note": "Its own record lists a doubt. A search for the etchant's first reaction there has a record of its own. Earlier steps left its group in a pit, and the value includes the relief of any strain there.", "r²SCAN+rVV10": -3.51, "HSE06-D3(BJ)": -3.19, "rev-vdW-DF2": -3.18, "RPBE": -3.72, "ωB97M-V": -3.4}], "agreement": {"margin": 0.03, "all methods but RPBE": {"on_each_member's_sign": {"agree": 2, "disagree": 0}, "on_each_pair's_order": {"agree": 1, "disagree": 0}}, "all methods": {"on_each_member's_sign": {"agree": 2, "disagree": 0}, "on_each_pair's_order": {"agree": 0, "disagree": 1}}, "HSE06-D3(BJ) against r²SCAN+rVV10": {"on_each_member's_sign": {"agree": 2, "disagree": 0}, "on_each_pair's_order": {"agree": 1, "disagree": 0}, "mean_difference": 0.33, "mean_absolute_difference_as_percent_of_the_mean_size": 9.6, "mean_absolute_difference_in_changes_between_members_as_percent_of_their_mean_size": 18.2}, "rev-vdW-DF2 against r²SCAN+rVV10": {"on_each_member's_sign": {"agree": 2, "disagree": 0}, "on_each_pair's_order": {"agree": 1, "disagree": 0}, "mean_difference": 0.325, "mean_absolute_difference_as_percent_of_the_mean_size": 9.4, "mean_absolute_difference_in_changes_between_members_as_percent_of_their_mean_size": 9.1}, "ωB97M-V against r²SCAN+rVV10": {"on_each_member's_sign": {"agree": 2, "disagree": 0}, "on_each_pair's_order": {"agree": 1, "disagree": 0}, "mean_difference": 0.125, "mean_absolute_difference_as_percent_of_the_mean_size": 3.6, "mean_absolute_difference_in_changes_between_members_as_percent_of_their_mean_size": 27.3}, "RPBE against r²SCAN+rVV10": {"on_each_member's_sign": {"agree": 2, "disagree": 0}, "on_each_pair's_order": {"agree": 0, "disagree": 1}, "mean_difference": -0.285, "mean_absolute_difference_as_percent_of_the_mean_size": 8.2, "mean_absolute_difference_in_changes_between_members_as_percent_of_their_mean_size": 136.4}}}]}